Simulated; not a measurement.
{"formula": "Pb6LaO7Br", "space_group": "Cmcm", "property": "phonon spectrum", "method": {"name": "harmonic phonons by finite displacements in r²SCAN+rVV10", "program": "The DFT code for the forces and phonopy 4.13 for the interpolation, with our own scripts for the force constants and sums", "known_error": "In our tests of r²SCAN on insulators without moments, the highest optical frequency at Γ, without any longitudinal shift, was typically 1.3% from the measured one (91 crystals) and the entropy at 298 K 1.2% (62), with nine in ten within about 6 and 4%, but one soft polar mode was 30% too low."}, "notes": ["The force constants are from frozen waves at 6 distinct wavevectors, on a superlattice that is at least 16 Å across.", "The LO–TO splitting is from Born charges and ε∞ found by perturbation theory with r²SCAN.", "The optical frequencies at Γ are without the shift of the longitudinal modes.", "The sums over the modes are given whether or not the crystal survives to each temperature, and leave out anharmonicity and thermal expansion.", "An instability between the calculated wavevectors could be missed, as could a weak one to a uniform strain.", "The Debye temperature is that of a Debye spectrum with the same mean frequency, and can lie far from the usual one, which rests on the sound waves.", "The dispersion's lines are in the reciprocal axes of the conventional cell, and run from Γ up to the wave that doubles the primitive cell. A point with * is interpolated, which is least sure for the lowest branches, and can make a real mode imaginary. At ζ = 0 the longitudinal modes have their shift for that direction.", "Wavevectors q are in the reciprocal axes of the conventional cell. After ≡ comes the shortest equivalent one.", "The vibrations are calculated without spin–orbit coupling, which can shift them with such heavy atoms.", "The remaining notes are on the crystal's structure and ground state.", "The gap in r²SCAN+rVV10 is typically 20 to 30% too narrow, by our tests.", "With spin–orbit coupling a gap in r²SCAN+rVV10 is usually too narrow, so it needn't be nearer the real one than the gap without."], "caution": "Some of these results are doubtful; see the notes after them.", "values": {"has_imaginary_modes": null, "highest_frequency_cm-1": 571, "optical_frequencies_at_gamma_cm-1": [11, 25, 42, 43, 44, 48, 48, 50, 57, 60, 60, 62, 63, 65, 68, 69, 70, 72, 72, 74, 75, 84, 85, 86, 88, 89, 90, 95, 97, 100, 102, 102, 107, 108, 109, 110, 113, 114, 117, 118, 131, 136, 144, 148, 160, 172, 184, 207, 216, 221, 228, 235, 236, 243, 249, 258, 269, 282, 285, 285, 315, 317, 319, 321, 322, 331, 335, 343, 354, 373, 390, 405, 422, 428, 435, 438, 445, 458, 461, 482, 484, 518, 529, 539, 542, 548, 551], "highest_longitudinal_frequency_at_gamma_cm-1": 560, "frequencies_at_zone_boundary_cm-1": {"q = (1, 0, 0) ≡ (0, 1, 0)": [9, 25, 25, 25, 26, 35, 40, 41, 45, 49, 53, 55, 58, 59, 60, 60, 65, 68, 68, 72, 72, 72, 74, 77, 82, 88, 88, 89, 92, 92, 98, 99, 100, 100, 101, 104, 106, 107, 110, 113, 113, 115, 122, 131, 144, 147, 153, 158, 171, 176, 203, 213, 224, 231, 234, 236, 248, 253, 256, 270, 281, 287, 315, 315, 322, 323, 325, 326, 332, 338, 354, 357, 370, 381, 404, 426, 430, 432, 455, 458, 459, 461, 505, 511, 511, 518, 540, 540, 553, 571], "q = (1/2, 1/2, 0)": [10, 17, 19, 23, 34, 40, 42, 43, 44, 48, 55, 56, 59, 61, 62, 64, 64, 68, 68, 68, 73, 74, 76, 77, 84, 85, 87, 90, 91, 91, 93, 95, 95, 100, 103, 108, 109, 110, 112, 113, 114, 114, 118, 133, 138, 146, 149, 161, 171, 179, 210, 215, 226, 230, 235, 237, 240, 256, 257, 269, 282, 285, 297, 315, 321, 324, 325, 326, 331, 345, 346, 358, 372, 388, 403, 424, 428, 434, 448, 459, 460, 466, 488, 512, 528, 531, 540, 540, 550, 553], "q = (1/2, 1/2, 1/2)": [25, 25, 31, 31, 34, 34, 40, 40, 51, 51, 58, 58, 60, 60, 61, 61, 66, 66, 71, 71, 73, 73, 77, 77, 81, 81, 84, 84, 90, 90, 94, 94, 95, 95, 101, 101, 104, 104, 116, 116, 116, 116, 145, 145, 147, 147, 149, 149, 175, 175, 210, 210, 217, 217, 226, 226, 267, 267, 274, 274, 281, 281, 313, 313, 322, 322, 330, 330, 348, 348, 350, 350, 366, 366, 429, 429, 438, 438, 456, 456, 460, 460, 491, 491, 523, 523, 534, 534, 564, 564], "q = (1, 0, 1/2) ≡ (0, 1, 1/2)": [26, 26, 30, 30, 35, 35, 39, 39, 53, 53, 58, 58, 62, 62, 64, 64, 66, 66, 68, 68, 71, 71, 73, 73, 82, 82, 85, 85, 90, 90, 95, 95, 97, 97, 99, 99, 110, 110, 115, 115, 118, 118, 145, 145, 147, 147, 147, 147, 175, 175, 210, 210, 214, 214, 228, 228, 266, 266, 269, 269, 279, 279, 320, 320, 325, 325, 330, 330, 347, 347, 351, 351, 365, 365, 429, 429, 439, 439, 458, 458, 460, 460, 490, 490, 512, 512, 546, 546, 564, 564], "q = (0, 0, 1/2)": [26, 26, 30, 30, 36, 36, 36, 36, 55, 55, 62, 62, 62, 62, 64, 64, 64, 64, 68, 68, 70, 70, 74, 74, 83, 83, 83, 83, 87, 87, 98, 98, 99, 99, 101, 101, 109, 109, 112, 112, 118, 118, 144, 144, 147, 147, 148, 148, 174, 174, 211, 211, 218, 218, 225, 225, 266, 266, 272, 272, 285, 285, 318, 318, 319, 319, 328, 328, 344, 344, 353, 353, 372, 372, 430, 430, 443, 443, 445, 445, 463, 463, 505, 505, 512, 512, 524, 524, 568, 568]}, "dispersion_cm-1": {"(ζ, 0, 0)": {"ζ = 0": [0, 0, 0, 11, 25, 42, 44, 48, 49, 50, 52, 57, 60, 60, 63, 63, 65, 68, 69, 70, 72, 72, 75, 84, 85, 85, 87, 88, 89, 90, 95, 97, 100, 102, 105, 107, 108, 109, 109, 113, 114, 117, 118, 131, 136, 144, 148, 161, 172, 184, 209, 216, 228, 231, 235, 236, 243, 249, 258, 269, 282, 285, 285, 317, 319, 321, 322, 324, 331, 343, 354, 354, 373, 390, 405, 422, 428, 435, 445, 458, 461, 482, 484, 495, 529, 539, 542, 544, 548, 550], "ζ = 1/2*": [10, 18, 22, 23, 29, 41, 42, 44, 45, 47, 55, 56, 59, 60, 61, 64, 65, 67, 68, 68, 73, 73, 76, 78, 85, 85, 87, 88, 90, 91, 93, 95, 96, 100, 104, 108, 110, 110, 111, 113, 114, 114, 118, 133, 139, 145, 150, 160, 171, 179, 212, 218, 225, 228, 235, 237, 242, 248, 257, 268, 282, 285, 304, 315, 321, 323, 325, 326, 331, 341, 352, 357, 372, 387, 403, 424, 428, 434, 449, 458, 459, 471, 495, 501, 529, 529, 540, 541, 547, 557], "ζ = 1": [9, 25, 25, 25, 26, 35, 40, 41, 45, 49, 53, 55, 58, 59, 60, 60, 65, 68, 68, 72, 72, 72, 74, 77, 82, 88, 88, 89, 92, 92, 98, 99, 100, 100, 101, 104, 106, 107, 110, 113, 113, 115, 122, 131, 144, 147, 153, 158, 171, 176, 203, 213, 224, 231, 234, 236, 248, 253, 256, 270, 281, 287, 315, 315, 322, 323, 325, 326, 332, 338, 354, 357, 370, 381, 404, 426, 430, 432, 455, 458, 459, 461, 505, 511, 511, 518, 540, 540, 553, 571]}, "(0, ζ, 0)": {"ζ = 0": [0, 0, 0, 11, 25, 42, 43, 45, 48, 49, 50, 57, 60, 60, 62, 64, 65, 68, 69, 70, 72, 72, 74, 75, 84, 85, 87, 88, 89, 90, 95, 97, 100, 101, 102, 108, 108, 109, 109, 113, 114, 117, 118, 131, 136, 144, 155, 160, 172, 184, 207, 216, 221, 228, 235, 236, 243, 249, 258, 269, 282, 285, 315, 317, 319, 321, 322, 326, 331, 335, 343, 354, 375, 396, 405, 422, 428, 435, 438, 445, 458, 461, 482, 518, 529, 539, 542, 548, 549, 560], "ζ = 1/2*": [10, 13, 16, 19, 27, 38, 42, 45, 47, 49, 51, 56, 60, 60, 61, 62, 66, 67, 68, 71, 72, 72, 74, 76, 85, 86, 88, 88, 89, 93, 94, 97, 100, 100, 104, 104, 107, 108, 109, 112, 115, 116, 120, 131, 139, 146, 154, 159, 171, 180, 204, 212, 225, 230, 234, 236, 245, 251, 257, 269, 282, 286, 315, 316, 321, 322, 324, 325, 332, 338, 348, 355, 372, 389, 405, 424, 429, 434, 446, 451, 460, 460, 491, 514, 522, 533, 539, 541, 553, 567], "ζ = 1": [9, 25, 25, 25, 26, 35, 40, 41, 45, 49, 53, 55, 58, 59, 60, 60, 65, 68, 68, 72, 72, 72, 74, 77, 82, 88, 88, 89, 92, 92, 98, 99, 100, 100, 101, 104, 106, 107, 110, 113, 113, 115, 122, 131, 144, 147, 153, 158, 171, 176, 203, 213, 224, 231, 234, 236, 248, 253, 256, 270, 281, 287, 315, 315, 322, 323, 325, 326, 332, 338, 354, 357, 370, 381, 404, 426, 430, 432, 455, 458, 459, 461, 505, 511, 511, 518, 540, 540, 553, 571]}, "(0, 0, ζ)": {"ζ = 0": [0, 0, 0, 20, 25, 42, 43, 44, 48, 49, 50, 57, 60, 60, 62, 63, 65, 68, 69, 70, 72, 74, 74, 75, 85, 86, 87, 88, 89, 90, 95, 99, 101, 102, 105, 107, 108, 109, 109, 113, 114, 117, 118, 131, 136, 144, 148, 160, 172, 184, 207, 216, 221, 228, 235, 243, 249, 258, 269, 270, 285, 285, 311, 315, 317, 321, 322, 331, 335, 343, 352, 354, 373, 390, 405, 428, 435, 438, 445, 458, 461, 482, 484, 499, 518, 529, 541, 542, 548, 550], "ζ = 1/4*": [15, 16, 25, 25, 33, 36, 42, 44, 45, 53, 53, 59, 60, 60, 64, 64, 66, 67, 68, 70, 71, 72, 74, 76, 82, 82, 83, 86, 90, 91, 94, 97, 99, 104, 105, 106, 107, 107, 110, 113, 117, 118, 125, 137, 144, 147, 148, 157, 165, 189, 203, 214, 218, 225, 229, 234, 256, 263, 269, 274, 284, 295, 297, 316, 321, 324, 330, 333, 337, 338, 351, 359, 365, 384, 420, 428, 433, 440, 445, 457, 461, 474, 491, 502, 520, 523, 527, 528, 562, 562], "ζ = 1/2": [26, 26, 30, 30, 36, 36, 36, 36, 55, 55, 62, 62, 62, 62, 64, 64, 64, 64, 68, 68, 70, 70, 74, 74, 83, 83, 83, 83, 87, 87, 98, 98, 99, 99, 101, 101, 109, 109, 112, 112, 118, 118, 144, 144, 147, 147, 148, 148, 174, 174, 211, 211, 218, 218, 225, 225, 266, 266, 272, 272, 285, 285, 318, 318, 319, 319, 328, 328, 344, 344, 353, 353, 372, 372, 430, 430, 443, 443, 445, 445, 463, 463, 505, 505, 512, 512, 524, 524, 568, 568]}}, "density_of_states": {"bin_width_cm-1": 40, "percent_of_modes": [7, 20, 20, 6, 2, 7, 5, 4, 9, 2, 4, 5, 3, 4, 1]}, "mean_frequency_cm-1": 212, "mean_frequency_by_element_cm-1": {"Pb": 91, "La": 122, "O": 349, "Br": 66}, "debye_temperature_of_the_mean_frequency_K": 406, "widest_gap_cm-1": 10, "branch_groups": [{"branches": 50, "range_cm-1": [0, 190], "kinetic_energy_percent": {"Pb": 69, "Br": 12, "La": 12}}, {"branches": 24, "range_cm-1": [200, 396], "kinetic_energy_percent": {"O": 95}}, {"branches": 16, "range_cm-1": [403, 571], "kinetic_energy_percent": {"O": 97}}], "zero_point_energy_meV_per_atom": 39.3, "vibrational_free_energy_meV_per_atom": {"50 K": 38, "100 K": 33, "200 K": 11, "298 K": -20, "600 K": -157, "1000 K": -396}, "vibrational_entropy_J_per_K_mol_atoms": {"50 K": 6.5, "100 K": 14.4, "200 K": 26.2, "298 K": 34.6, "600 K": 50.9, "1000 K": 63.4}, "isochoric_heat_capacity_J_per_K_mol_atoms": {"50 K": 8.8, "100 K": 14.2, "200 K": 19.8, "298 K": 22.1, "600 K": 24.1, "1000 K": 24.6}, "isochoric_specific_heat_at_298_K_J_per_g_K": 0.211, "mean_on_site_force_constant_N_per_m": {"Pb": 155, "La": 145, "O": 129, "Br": 27}, "rms_displacement_along_one_axis_at_298_K_Å": null, "rms_displacement_along_one_axis_at_0_K_Å": null, "rms_displacement_by_axis_at_298_K_Å": null}, "structure": {"cell": {"a": 9.592, "b": 15.97, "c": 8.158}, "sites": [["Pb", "8f", 0, 0.2346, 0.011], ["Pb", "8g", 0.2086, 0.6044, 0.25], ["Pb", "8g", 0.2401, 0.8658, 0.25], ["La", "4a", 0, 0, 0], ["O", "4c", 0, 0.8089, 0.25], ["O", "8g", 0.1548, 0.9913, 0.25], ["O", "16h", 0.1523, 0.1331, 0.0297], ["Br", "4b", 0, 0.5, 0]], "relaxed_in": "r²SCAN+rVV10", "starting_structure": "a measured one from the Crystallography Open Database"}, "ground_state": {"method": "r²SCAN+rVV10", "program": "dft", "energy_above_hull_meV_per_atom": 0, "magnetic_order": "none"}, "notes_on_the_results": {"notes": ["The zone's boundary is listed only where a wave doubles the cell. The softest mode there has 98% of its kinetic energy on Br. Br moves furthest.", "A mode at Γ or on the zone's boundary is too soft, beside the calculation's noise, to be sure of its frequency or that it's real, so the displacements are unsettled and may be far off, and the sums at 50 to 200 K are less sure than the rest.", "The remaining notes are on the crystal's structure and ground state.", "The ground state's band edges weren't searched for again with spin–orbit coupling, so its gap with that may be too wide."]}, "run_times": {"this_property": ["r²SCAN+rVV10 single point, 125 runs: from 28 s (30 atoms, 48 k-points) to 2.6 min (60 atoms, 24 k-points) on 16 vCPUs, summing to 3.0 h.", "r²SCAN DFPT permittivity and Born charges with their ground state (30 atoms, 36 k-points, further k-points of its own for the field's response): 69 s on 16 vCPUs (Intel Xeon).", "phonopy, phonon spectrum and thermal properties from given force constants (30 atoms): 4 s on 4 vCPUs (AMD EPYC).", "phonopy, phonon density of states from given force constants (30 atoms): 2 s on 4 vCPUs (AMD EPYC).", "phonopy, phonon dispersion from given force constants (30 atoms): 2 s on 4 vCPUs (AMD EPYC).", "Together these used 48 vCPU-hours."]}}